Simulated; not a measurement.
{"formula": "Ca3Y3ScSe8", "space_group": "R-3m", "property": "plasma frequency and Fermi velocity", "method": {"name": "r²SCAN+rVV10", "program": "The DFT code and BoltzTraP2 26.3.1", "known_error": "In our tests on 28 metals, its plasma frequencies missed the measured ones by 13% in the median and were mostly too high, most of all in the magnets Fe and FeSn, at 1.7 and 2.6 times the measured."}, "notes": ["BoltzTraP2 interpolated the bands from 417 irreducible k-points. The sums over the Fermi surface are at 300 K, without spin–orbit coupling. The plasma frequency is Drude's, unscreened. All electrons are taken to have one mean free path λ, which isn't calculated. Correlations that make electrons heavier are left out."], "structure": {"cell": {"a": 8.091, "c": 20.277}, "sites": [["Ca", "9d", 0.5, 0, 0.5], ["Y", "9e", 0.5, 0, 0], ["Sc", "3a", 0, 0, 0], ["Se", "6c", 0, 0, 0.2512], ["Se", "18h", 0.1619, 0.8381, 0.0788]], "relaxed_in": "r²SCAN+rVV10", "starting_structure": "a calculated one from the Alexandria database"}, "values": {"plasma_frequency_eV": 3.15, "rms_fermi_velocity_1e5_m_per_s": 5.93, "resistivity_times_mean_free_path_1e-16_ohm_m2": 29.8, "lowest_plasma_frequency_eV": 2.89, "highest_plasma_frequency_eV": 3.28, "resistivity_times_mean_free_path_along_best_axis_1e-16_ohm_m2": 28.5, "resistivity_times_mean_free_path_along_worst_axis_1e-16_ohm_m2": 32.9}, "ground_state": {"method": "r²SCAN+rVV10", "program": "dft", "energy_above_hull_meV_per_atom": 21, "magnetic_order": "none"}, "notes_on_the_results": {"notes": ["The plasma frequency is 3.28 eV in the ab plane and 2.89 along c, with a root mean square of 3.15. On their own k-mesh, these sums have 0.28 states per eV and atom at the Fermi level.", "The resistivity times λ is 28.5 × 10⁻¹⁶ Ω m² in the ab plane and 32.9 along c, with a harmonic mean of 29.8.", "The remaining notes are on the crystal's structure and ground state.", "The ground state's Fermi level lies about 0.9 eV above a gap of about 1.6 eV, with 2 electrons between them for every 15 atoms."]}, "run_times": {"this_property": ["r²SCAN+rVV10 single point with band energies, 7 runs (15 atoms, 5×5×5 k-mesh): from 17 s (bands at 32 k-points) to 38 s (bands at 320 k-points) on 16 vCPUs (AMD EPYC), summing to 3.0 min.", "BoltzTraP2, band interpolation and Boltzmann transport, 4 runs (15 atoms, 4 bands): from 3 s (32 irreducible k-points) to 4 s (417 irreducible k-points) on 4 vCPUs (AMD EPYC), summing to 13 s.", "Together these used 49 vCPU-minutes."]}}